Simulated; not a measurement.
{"formula": "C19H11Cl2MnN3", "space_group": "P-1", "property": "magnetocrystalline anisotropy and orbital moments", "method": {"name": "r²SCAN with spin–orbit coupling, in the projected form, by second variation", "program": "dft", "known_error": "On insulators with first-row d³ or high-spin d⁵ ions in our tests, it missed the measured anisotropy by up to 0.35 meV per magnetic atom. On eight of those in the DFT code, second variation missed by up to 0.13 meV, which was half of that crystal's measured value, and gave the wrong sign for one with a tiny anisotropy. r²SCAN has no unique form for spins that can tilt. On 60 random magnets with small cells, in the DFT code but with older PAW data and coarser k-meshes, the spin–orbit part in its multicollinear form, which we trust less, differed from the projected form's by a median of 21%, and had the other sign for 6. In the projected form, second variation came within 10% of self-consistent runs for 56 of the 58 of those that had both."}, "notes": ["These values belong to the calculated collinear order, which may well not be the real one, and another order would have others.", "The anisotropy is for 0 K, and includes the dipolar energy. We haven't tested the orbital moments against measurements.", "An element's sites are numbered as they come in the structure.", "The remaining notes are on the crystal's structure and ground state.", "Without a U, the gap in r²SCAN+rVV10 of a compound with moments on an open d shell can be several times too narrow.", "r²SCAN+rVV10 can choose the wrong magnetic order, or give one to a crystal that really has none."], "caution": "Some of these results are doubtful; see the notes after them.", "values": {"anisotropy_constant_MJ_per_m3": 0.055, "anisotropy_energy_meV_per_magnetic_atom": 0.13, "easy_axis": "[1 0.24 0.97]", "hard_axis": "[1 0.24 −0.23]", "direction_is_clear_of_the_known_error": false, "spin_magnetisation_T": 0.15, "orbital_moments_μB": {"spins along [1 0.24 0.97]": {"Mn": 0.003}, "spins along [0.04 1 0.09]": {"Mn": 0.003}}}, "structure": {"cell": {"a": 7.182, "b": 9.358, "c": 12.622, "alpha": 96.75, "beta": 97.06, "gamma": 108.69}, "sites": [["Mn", "2i", 0.0029, 0.21, 0.2604], ["C", "2i", 0.0244, 0.3438, 0.8055], ["C", "2i", 0.0509, 0.5009, 0.8066], ["C", "2i", 0.0945, 0.7599, 0.2855], ["C", "2i", 0.1361, 0.5466, 0.3635], ["C", "2i", 0.1183, 0.3013, 0.8974], ["C", "2i", 0.1761, 0.7069, 0.3726], ["C", "2i", 0.1654, 0.6138, 0.898], ["C", "2i", 0.2071, 0.4827, 0.451], ["C", "2i", 0.2213, 0.2681, 0.5172], ["C", "2i", 0.2297, 0.4088, 0.9839], ["C", "2i", 0.2562, 0.5678, 0.9869], ["C", "2i", 0.2732, 0.8647, 0.9799], ["C", "2i", 0.2908, 0.8025, 0.4712], ["C", "2i", 0.3162, 0.5809, 0.5475], ["C", "2i", 0.3299, 0.3558, 0.6166], ["C", "2i", 0.357, 0.7422, 0.5551], ["C", "2i", 0.3642, 0.6834, 0.075], ["C", "2i", 0.3711, 0.8315, 0.0719], ["C", "2i", 0.379, 0.5125, 0.6321], ["N", "2i", 0.0289, 0.4479, 0.2755], ["N", "2i", 0.1617, 0.3291, 0.4356], ["N", "2i", 0.1752, 0.7596, 0.8941], ["H", "2i", 0.1205, 0.8813, 0.2883], ["H", "2i", 0.0976, 0.1812, 0.8967], ["H", "2i", 0.1805, 0.1444, 0.5046], ["H", "2i", 0.2736, 0.9801, 0.9766], ["H", "2i", 0.297, 0.3737, 0.0535], ["H", "2i", 0.3196, 0.9246, 0.4796], ["H", "2i", 0.3715, 0.2967, 0.6792], ["H", "2i", 0.4407, 0.8156, 0.6303], ["H", "2i", 0.4387, 0.6548, 0.1454], ["H", "2i", 0.4491, 0.922, 0.1398], ["H", "2i", 0.4654, 0.5848, 0.7073], ["Cl", "2i", 0.2221, 0.0143, 0.7061], ["Cl", "2i", 0.2613, 0.1563, 0.1865]], "relaxed_in": "r²SCAN+rVV10", "starting_structure": "a measured one from the Crystallography Open Database"}, "ground_state": {"method": "r²SCAN+rVV10", "program": "dft", "energy_above_hull_meV_per_atom": 183, "magnetic_order": "ferromagnetic", "kind_of_order_is_decided_in_this_method": false}, "notes_on_the_results": {"notes": ["Spin–orbit coupling is added to the collinear state by second variation. In r²SCAN the spin moments within atomic spheres are Mn 4.09, Cl1 0.05, Cl2 0.05 μB. Without spin–orbit coupling, and on a rough k-mesh, the gap is about 1.1 eV.", "The easiest direction comes out as [1 0.24 0.97]. Spins along [0.04 1 0.09] cost 0.134 meV per magnetic atom more, and along [1 0.24 −0.23], the hardest, 0.237. The barrier between the first two is K = 0.055 MJ/m³. In our tests on insulators semilocal functionals have missed by as much as this K, so which direction is easiest is in some doubt.", "In meV per magnetic atom, the energy along [0.04 1 0.09] less that along [1 0.24 0.97] is made of +0.133 from spin–orbit coupling in second variation and +0.001 from the dipolar fields between the atoms (without a sample's shape). Half the change in each element's spin–orbit energy is Mn +0.116, C +0.000, N +0.000, H +0.000, Cl +0.018. That splits what two elements cause together equally between them, and would add up to the first part if second order were exact.", "Orbital moments are means over a site's atoms, projected on orthogonalised (Löwdin) atomic orbitals, in second variation, and positive where parallel to the atom's spin.", "The anisotropy field 2|K|/M would be 0.93 T and the hardness 1.77, but no field, magnetic hardness or energy product is given as a value where μ₀M is under 0.2 T.", "The dipolar part is summed over the spin density of the run without spin–orbit coupling. It leaves out each atom's field on itself, taking an atom to be all the points that lie nearest to it. With touching spheres as the atoms, it would be +0.005 meV per magnetic atom, in place of +0.001.", "In its projected form, r²SCAN sees the spin density only along the direction that is being tested, so a tilt of the spins away from that direction has no exchange field.", "The finest k-mesh has 144 points, with a smearing of 0.05 eV. The directions are compared by their free energies at that smearing. The PAW data and the cutoff, of 561 eV, are the defaults of the DFT code.", "The remaining notes are on the crystal's structure and ground state.", "Its volume ends 6% smaller than in the measured structure from which it began. The calculation leaves out thermal and zero-point expansion.", "The magnetic order is undecided, since the lowest states are too close to rank with confidence. The spins lie 7.2 Å or more apart and hardly couple, so they would be paramagnetic at all but the lowest temperatures.", "The gap depends on the order: in r²SCAN+rVV10 and on the same k-points, another state, with opposed spins and no net moment, has a gap that is 0.08 eV wider."]}, "run_times": {"this_property": ["r²SCAN single point (72 atoms, 18 k-points, spin-polarised): 42 s on 8 vCPUs (Intel Xeon).", "NumPy and SciPy, dipolar sum over the spin density: 74 s on 8 vCPUs (Intel Xeon).", "r²SCAN single point with force-theorem magnetic anisotropy, continued from the converged state, 2 runs (72 atoms, 18 k-points, spin-polarised): 2.4 min and 8.0 min (144-point k-mesh for the non-self-consistent bands) on 8 vCPUs (Intel Xeon).", "Together these used 99 vCPU-minutes."]}}